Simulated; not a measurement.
{"series": "AlN with n B on cation sites, in a cell of 48 formula units, with the dopants in quasi-random arrangement 3, stress-free", "what_changes": "the number n", "about": "These values are gathered from the members' own records, and the series may have further members that aren't given here. A pair of members is compared in the methods that have both. The methods disagree on it if two put it in opposite orders, each by more than any stated margin, and it's otherwise too close to tell if one is within that margin. Signs are counted likewise. A percentage is null where the mean size is within the margin. Agreement between methods doesn't show that they're right.", "quantities": [{"quantity": "the rock salt phase's energy over the wurtzite phase's, in meV per formula unit", "methods_and_checks": ["DFT, from structures that the learned potential PET-MAD proposed. Each semilocal functional has its own relaxations, and any other method is a single point on those of r²SCAN+rVV10. Rock salt's cations are always quasi-random. The nearest checks against measurements follow, for r²SCAN+rVV10. The dopant's share past which rock salt is lower than wurtzite, against where it first appears in films: 33% off on 4 values (mark 25%). This missed our marks. It's 49% against 35 to 40% in AlScN, 37% against 58% in ZnMgO, and 19% against 30% in AlCrN."], "members": [{"member": "n = 0 (Al48N48)", "r²SCAN+rVV10": 300.9, "r²SCAN": 342.2, "PBEsol": 208.7, "LDA": 194.0, "HSE06": 290.4, "RPA@r²SCAN": 313.4}, {"member": "n = 4 (Al44B4N48)", "r²SCAN+rVV10": 366.9, "r²SCAN": 399.9, "PBEsol": 288.6, "LDA": 281.6, "HSE06": 360.1}, {"member": "n = 8 (Al40B8N48)", "r²SCAN+rVV10": 390.0, "r²SCAN": 414.8, "PBEsol": 327.3, "LDA": 327.0, "HSE06": 386.6}, {"member": "n = 12 (Al36B12N48)", "r²SCAN+rVV10": 454.8, "r²SCAN": 475.3, "PBEsol": 398.4, "LDA": 403.5, "HSE06": 455.0}], "agreement": {"margin": 2.0, "all methods": {"on_each_member's_sign": {"agree": 4, "disagree": 0}, "on_each_pair's_order": {"agree": 6, "disagree": 0}}, "r²SCAN against r²SCAN+rVV10": {"on_each_member's_sign": {"agree": 4, "disagree": 0}, "on_each_pair's_order": {"agree": 6, "disagree": 0}, "mean_difference": 29.9, "mean_absolute_difference_as_percent_of_the_mean_size": 7.9, "mean_absolute_difference_in_changes_between_members_as_percent_of_their_mean_size": 14.6}, "PBEsol against r²SCAN+rVV10": {"on_each_member's_sign": {"agree": 4, "disagree": 0}, "on_each_pair's_order": {"agree": 6, "disagree": 0}, "mean_difference": -72.4, "mean_absolute_difference_as_percent_of_the_mean_size": 19.1, "mean_absolute_difference_in_changes_between_members_as_percent_of_their_mean_size": 25.4}, "LDA against r²SCAN+rVV10": {"on_each_member's_sign": {"agree": 4, "disagree": 0}, "on_each_pair's_order": {"agree": 6, "disagree": 0}, "mean_difference": -76.6, "mean_absolute_difference_as_percent_of_the_mean_size": 20.3, "mean_absolute_difference_in_changes_between_members_as_percent_of_their_mean_size": 39.0}, "HSE06 against r²SCAN+rVV10": {"on_each_member's_sign": {"agree": 4, "disagree": 0}, "on_each_pair's_order": {"agree": 6, "disagree": 0}, "mean_difference": -5.12, "mean_absolute_difference_as_percent_of_the_mean_size": 1.4, "mean_absolute_difference_in_changes_between_members_as_percent_of_their_mean_size": 7.3}}}, {"quantity": "the wurtzite phase's gap, in eV", "methods_and_checks": ["DFT, from structures that the learned potential PET-MAD proposed. Each semilocal functional has its own relaxations, and any other method is a single point on those of r²SCAN+rVV10. The gap counts a defect's level. The nearest checks against measurements follow. The HSE06 gap, against AlScN, AlBN, AlYN and ZnMgO films: 12% off on 13 values (mark 10%); the changes are 39% off; 7 of 8 go the right way. This missed our marks."], "members": [{"member": "n = 0 (Al48N48)", "r²SCAN+rVV10": 4.89, "r²SCAN": 4.9, "PBEsol": 4.11, "LDA": 4.42, "HSE06": 5.63, "G₀W₀@r²SCAN": 6.42}, {"member": "n = 4 (Al44B4N48)", "r²SCAN+rVV10": 4.97, "r²SCAN": 4.98, "PBEsol": 4.19, "LDA": 4.49, "HSE06": 5.72}, {"member": "n = 8 (Al40B8N48)", "r²SCAN+rVV10": 5.06, "r²SCAN": 5.07, "PBEsol": 4.3, "LDA": 4.58, "HSE06": 5.84}, {"member": "n = 12 (Al36B12N48)", "r²SCAN+rVV10": 4.1, "r²SCAN": 4.12, "PBEsol": 3.47, "LDA": 3.52, "HSE06": 4.86}], "agreement": {"margin": 0.03, "all methods": {"on_each_member's_sign": {"agree": 4, "disagree": 0}, "on_each_pair's_order": {"agree": 6, "disagree": 0}}, "r²SCAN against r²SCAN+rVV10": {"on_each_member's_sign": {"agree": 4, "disagree": 0}, "on_each_pair's_order": {"agree": 6, "disagree": 0}, "mean_difference": 0.0125, "mean_absolute_difference_as_percent_of_the_mean_size": 0.3, "mean_absolute_difference_in_changes_between_members_as_percent_of_their_mean_size": 1.0}, "PBEsol against r²SCAN+rVV10": {"on_each_member's_sign": {"agree": 4, "disagree": 0}, "on_each_pair's_order": {"agree": 6, "disagree": 0}, "mean_difference": -0.737, "mean_absolute_difference_as_percent_of_the_mean_size": 15.5, "mean_absolute_difference_in_changes_between_members_as_percent_of_their_mean_size": 15.9}, "LDA against r²SCAN+rVV10": {"on_each_member's_sign": {"agree": 4, "disagree": 0}, "on_each_pair's_order": {"agree": 6, "disagree": 0}, "mean_difference": -0.502, "mean_absolute_difference_as_percent_of_the_mean_size": 10.6, "mean_absolute_difference_in_changes_between_members_as_percent_of_their_mean_size": 11.1}, "HSE06 against r²SCAN+rVV10": {"on_each_member's_sign": {"agree": 4, "disagree": 0}, "on_each_pair's_order": {"agree": 6, "disagree": 0}, "mean_difference": 0.758, "mean_absolute_difference_as_percent_of_the_mean_size": 15.9, "mean_absolute_difference_in_changes_between_members_as_percent_of_their_mean_size": 4.4}}}, {"quantity": "the barrier to uniform reversal by the layered hexagonal structure, in meV per formula unit", "methods_and_checks": ["DFT, from structures that the learned potential PET-MAD proposed. Each semilocal functional has its own relaxations, and any other method is a single point on those of r²SCAN+rVV10. A barrier is its top over the starting state, so it leaves out the larger climb from any lower structure on the way. Barriers have no measured values. The nearest checks against measurements follow, for r²SCAN+rVV10. The steepest slope of a uniform reversal's energy against its polarisation, in stress-free cells, against alloy films' coercive fields: 4.0 times as large on 9 values (mark 50%). This missed our marks. In clamped AlScN it's 6 times. Films switch by nuclei and moving walls. That slope's relative changes, against those of coercive fields: the changes are 39% off; 12 of 14 go the right way. This met our marks."], "members": [{"member": "n = 0 (Al48N48)", "r²SCAN+rVV10": 226.2, "r²SCAN": 234.8, "PBEsol": 194.5, "LDA": 194.1, "HSE06": 223.6, "RPA@r²SCAN": 243.0}, {"member": "n = 4 (Al44B4N48)", "r²SCAN+rVV10": 280.1, "r²SCAN": 287.2, "PBEsol": 251.7, "LDA": 253.7, "HSE06": 280.2}, {"member": "n = 8 (Al40B8N48)", "r²SCAN+rVV10": 335.1, "r²SCAN": 338.4, "PBEsol": 312.0, "LDA": 319.3, "HSE06": 337.2}, {"member": "n = 12 (Al36B12N48)", "r²SCAN+rVV10": 325.2, "r²SCAN": 325.9, "PBEsol": 309.9, "LDA": 322.4, "HSE06": 327.5}], "agreement": {"margin": 2.0, "all methods": {"on_each_member's_sign": {"agree": 4, "disagree": 0}, "on_each_pair's_order": {"agree": 5, "disagree": 1}}, "r²SCAN against r²SCAN+rVV10": {"on_each_member's_sign": {"agree": 4, "disagree": 0}, "on_each_pair's_order": {"agree": 6, "disagree": 0}, "mean_difference": 4.92, "mean_absolute_difference_as_percent_of_the_mean_size": 1.7, "mean_absolute_difference_in_changes_between_members_as_percent_of_their_mean_size": 7.4}, "PBEsol against r²SCAN+rVV10": {"on_each_member's_sign": {"agree": 4, "disagree": 0}, "on_each_pair's_order": {"agree": 6, "disagree": 0}, "mean_difference": -24.6, "mean_absolute_difference_as_percent_of_the_mean_size": 8.4, "mean_absolute_difference_in_changes_between_members_as_percent_of_their_mean_size": 14.7}, "LDA against r²SCAN+rVV10": {"on_each_member's_sign": {"agree": 4, "disagree": 0}, "on_each_pair's_order": {"agree": 5, "disagree": 1}, "mean_difference": -19.3, "mean_absolute_difference_as_percent_of_the_mean_size": 6.6, "mean_absolute_difference_in_changes_between_members_as_percent_of_their_mean_size": 26.5}, "HSE06 against r²SCAN+rVV10": {"on_each_member's_sign": {"agree": 4, "disagree": 0}, "on_each_pair's_order": {"agree": 6, "disagree": 0}, "mean_difference": 0.475, "mean_absolute_difference_as_percent_of_the_mean_size": 0.6, "mean_absolute_difference_in_changes_between_members_as_percent_of_their_mean_size": 4.5}}}, {"quantity": "the barrier on the lowest free path found, in meV per formula unit", "methods_and_checks": ["DFT, from structures that the learned potential PET-MAD proposed. Each semilocal functional has its own relaxations, and any other method is a single point on those of r²SCAN+rVV10. A barrier is its top over the starting state, so it leaves out the larger climb from any lower structure on the way. On a free path the rows of atoms needn't reverse in step, so its barrier depends on the cell's size. The main method is r²SCAN+rVV10. The other methods have only the saddle that is highest in the main one. Barriers have no measured values. The nearest checks against measurements follow, for r²SCAN+rVV10. The steepest slope of a uniform reversal's energy against its polarisation, in stress-free cells, against alloy films' coercive fields: 4.0 times as large on 9 values (mark 50%). This missed our marks. In clamped AlScN it's 6 times. Films switch by nuclei and moving walls. That slope's relative changes, against those of coercive fields: the changes are 39% off; 12 of 14 go the right way. This met our marks."], "members": [{"member": "n = 0 (Al48N48)", "r²SCAN+rVV10": 95.0, "r²SCAN": 91.4, "PBEsol": 92.5, "LDA": 96.0, "HSE06": 92.0}, {"member": "n = 4 (Al44B4N48)", "r²SCAN+rVV10": 87.5, "r²SCAN": 84.0, "PBEsol": 85.9, "LDA": 89.4, "HSE06": 84.9}, {"member": "n = 8 (Al40B8N48)", "r²SCAN+rVV10": 80.8, "r²SCAN": 77.4, "PBEsol": 77.2, "LDA": 80.7, "HSE06": 76.5}, {"member": "n = 12 (Al36B12N48)", "r²SCAN+rVV10": 79.0, "r²SCAN": 75.2, "PBEsol": 79.0, "LDA": 84.5, "HSE06": 76.6}], "agreement": {"margin": 2.0, "all methods": {"on_each_member's_sign": {"agree": 4, "disagree": 0}, "on_each_pair's_order": {"agree": 5, "disagree": 1}}, "r²SCAN against r²SCAN+rVV10": {"on_each_member's_sign": {"agree": 4, "disagree": 0}, "on_each_pair's_order": {"agree": 5, "disagree": 0, "too_close_to_tell": 1}, "mean_difference": -3.57, "mean_absolute_difference_as_percent_of_the_mean_size": 4.2, "mean_absolute_difference_in_changes_between_members_as_percent_of_their_mean_size": 2.4}, "PBEsol against r²SCAN+rVV10": {"on_each_member's_sign": {"agree": 4, "disagree": 0}, "on_each_pair's_order": {"agree": 5, "disagree": 0, "too_close_to_tell": 1}, "mean_difference": -1.92, "mean_absolute_difference_as_percent_of_the_mean_size": 2.2, "mean_absolute_difference_in_changes_between_members_as_percent_of_their_mean_size": 21.4}, "LDA against r²SCAN+rVV10": {"on_each_member's_sign": {"agree": 4, "disagree": 0}, "on_each_pair's_order": {"agree": 5, "disagree": 0, "too_close_to_tell": 1}, "mean_difference": 2.08, "mean_absolute_difference_as_percent_of_the_mean_size": 2.5, "mean_absolute_difference_in_changes_between_members_as_percent_of_their_mean_size": 32.4}, "HSE06 against r²SCAN+rVV10": {"on_each_member's_sign": {"agree": 4, "disagree": 0}, "on_each_pair's_order": {"agree": 5, "disagree": 0, "too_close_to_tell": 1}, "mean_difference": -3.07, "mean_absolute_difference_as_percent_of_the_mean_size": 3.6, "mean_absolute_difference_in_changes_between_members_as_percent_of_their_mean_size": 11.2}}}, {"quantity": "the polarisation that reverses by the layered hexagonal structure, in μC/cm²", "methods_and_checks": ["DFT, from structures that the learned potential PET-MAD proposed. Each semilocal functional has its own relaxations, and any other method is a single point on those of r²SCAN+rVV10. The nearest checks against measurements follow, for r²SCAN+rVV10. The polarisation, against the remanent one of AlScN, AlBN, AlYN, AlGdN, GaScN and ZnMgO films: 7% off on 15 values (mark 10%); the changes are 37% off; 6 of 6 go the right way. This met our marks."], "members": [{"member": "n = 0 (Al48N48)", "r²SCAN+rVV10": 135.0, "r²SCAN": 134.7, "PBEsol": 133.8, "LDA": 136.0}, {"member": "n = 4 (Al44B4N48)", "r²SCAN+rVV10": 139.1, "r²SCAN": 138.9, "PBEsol": 138.0, "LDA": 140.2}, {"member": "n = 8 (Al40B8N48)", "r²SCAN+rVV10": 143.0, "r²SCAN": 142.7, "PBEsol": 141.8, "LDA": 144.1}, {"member": "n = 12 (Al36B12N48)", "r²SCAN+rVV10": 150.3, "r²SCAN": 150.1, "PBEsol": 149.2, "LDA": 151.2}], "agreement": {"margin": 0.3, "all methods": {"on_each_member's_sign": {"agree": 4, "disagree": 0}, "on_each_pair's_order": {"agree": 6, "disagree": 0}}, "r²SCAN against r²SCAN+rVV10": {"on_each_member's_sign": {"agree": 4, "disagree": 0}, "on_each_pair's_order": {"agree": 6, "disagree": 0}, "mean_difference": -0.25, "mean_absolute_difference_as_percent_of_the_mean_size": 0.2, "mean_absolute_difference_in_changes_between_members_as_percent_of_their_mean_size": 0.8}, "PBEsol against r²SCAN+rVV10": {"on_each_member's_sign": {"agree": 4, "disagree": 0}, "on_each_pair's_order": {"agree": 6, "disagree": 0}, "mean_difference": -1.15, "mean_absolute_difference_as_percent_of_the_mean_size": 0.8, "mean_absolute_difference_in_changes_between_members_as_percent_of_their_mean_size": 0.8}, "LDA against r²SCAN+rVV10": {"on_each_member's_sign": {"agree": 4, "disagree": 0}, "on_each_pair's_order": {"agree": 6, "disagree": 0}, "mean_difference": 1.02, "mean_absolute_difference_as_percent_of_the_mean_size": 0.7, "mean_absolute_difference_in_changes_between_members_as_percent_of_their_mean_size": 1.4}}}]}